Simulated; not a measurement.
{"formula": "NiTa2O6", "space_group": "P4_2/mnm", "property": "quasiparticle band gap", "method": {"name": "G₀W₀ from r²SCAN, without phonons or spin–orbit coupling, but for the values that name the coupling", "program": "VASP 6.6.1", "known_error": "In our tests on 16 magnetic insulators of 3d metals, G₀W₀ from r²SCAN missed the measured gap, mostly an optical one, by 0.35 eV on average and by 1.1 at worst, and was usually too narrow."}, "notes": ["The d orbitals of Ni are filled as in the ground state, but neither r²SCAN nor G₀W₀ has a U.", "Whether the gap is direct is judged in the zone of the magnetic cell, which is twice as large as the crystal's primitive cell and folds its bands.", "In our tests from r²SCAN on three crystals with straight Ni–O–Ni or Ni–F–Ni links, finding the basis's effect with parallel spins left the gap 0.2 to 0.35 eV too narrow.", "Excitations within a partly filled d shell can absorb light far below this gap.", "VASP gives the quasiparticle levels, in the ground state's magnetic order, and our own scripts extrapolate them in k-points and basis and interpolate them between k-points.", "The remaining notes are on the crystal's structure and ground state.", "r²SCAN+U can choose the wrong magnetic order, or give one to a crystal that really has none."], "caution": "Some of these results are doubtful; see the notes after them.", "structure": {"cell": {"a": 4.73, "c": 9.114}, "sites": [["Ni", "2a", 0, 0, 0], ["Ta", "4e", 0, 0, 0.3314], ["O", "4f", 0.31, 0.31, 0], ["O", "8j", 0.2971, 0.2971, 0.3255]], "relaxed_in": "r²SCAN+U (U = 2.4 eV on Ni)", "starting_structure": "a measured one from the Crystallography Open Database"}, "values": {"band_gap_eV": 3.96, "gap_type": "direct, or nearly so", "least_direct_gap_eV": 3.96, "numerical_error_eV": 0.21, "band_gap_with_spin_orbit_eV": 3.89, "band_gap_in_r²SCAN_eV": 2.79, "quasiparticle_weight_at_valence_top": 0.68, "quasiparticle_weight_at_conduction_bottom": 0.75}, "ground_state": {"method": "r²SCAN+U", "program": "our DFT code", "energy_above_hull_meV_per_atom": 0, "band_gap_eV": 3.37, "band_gap_with_spin_orbit_eV": 3.37, "magnetic_order": "antiferromagnetic"}, "notes_on_the_results": {"notes": ["Other k-points, in another valley or along a flat band, lie so near an edge in energy that whether the gap is direct is too close to tell.", "By their charge within the atoms' spheres, at the nearest k-points that were calculated, the states at the top are 69% Ni d and 21% O p, and those at the bottom 50% Ta d and 30% Ni d. In these runs r²SCAN's own gap is 2.79 eV, and these two states lie 2.93 eV apart in it. The electrons' permittivity ε∞, in the RPA on r²SCAN's orbitals, is 5.2 on the finest mesh. The quasiparticles' weights Z are 0.68 at the top and 0.75 at the bottom.", "Convergence: meshes of 8 and 12 k-points, with the screening and the empty bands cut off at 100 eV, put the two edge states 4.25 eV apart. Extrapolating the mesh changes that by +0.01 eV, and extrapolating the basis by −0.30 eV. These steps are numerical, and only their sum is G₀W₀'s gap. The basis's effect was found on a coarse mesh, in the chemical cell with parallel spins, with cutoffs of up to 390 eV, and carried to these states by a fit on their orbitals. The gap's numerical error is about ±0.21 eV, mostly from the basis.", "With spin–orbit coupling and the spins along c, the gap is 3.89 eV. The shifts are those of like states in self-consistent r²SCAN+U, at the edges' k-points and others near them in energy. That run has a U of 4 eV, starts from the collinear filling of the d orbitals, and tries no other."]}, "run_times": {"this_property": ["Our DFT code, r²SCAN+U single point with band energies (36 atoms, 96 k-points, bands at 3 k-points, spin-polarised): 52 s on 16 vCPUs (AMD EPYC)."]}}